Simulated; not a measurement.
{"formula": "Pd2AgAl", "space_group": "P4/mmm", "property": "relaxed structure and formation energy", "method": {"name": "r²SCAN", "program": "dft", "known_error": "On alloys and other crystals with few anions or none in our tests, it missed measured formation enthalpies by 0.05 eV per atom and volumes by 1.5% on average. Its competing phases and elements may have used any of our builds. Put on one zero, their energies agreed within 0.13 meV per atom in nine of ten, but about one magnetic run in fifty ended in another state."}, "notes": ["A learned potential took the relaxation's first steps, and DFT finished it. No distortion of lower symmetry was looked for, except any that an order of spins or orbitals brings, so the crystal may be unstable against one.", "The hull is built from a list of measured and predicted phases of these elements, in the same method. Most of those were relaxed by a learned potential and then loosely by DFT, which in a few left the potential's cell as it was.", "In our tests the cohesive energies of 22 transition metals missed by 0.4 eV per atom on average, and a compound carries its elements' errors in proportion.", "The states at the Fermi level are averaged over about 0.1 eV.", "The formation energy is relative to fcc Pd (ferromagnetic in r²SCAN, unlike the real metal; the moments lower that metal by about 10 meV per Pd atom), fcc Ag and fcc Al."], "values": {"formation_energy_eV_per_atom": -0.62, "energy_above_hull_meV_per_atom": 2, "cohesive_energy_eV_per_atom": 4.29, "band_gap_eV": 0.0, "states_at_fermi_level_per_eV_per_atom": 0.28, "unenhanced_sommerfeld_coefficient_mJ_per_K2_per_mol_of_atoms": 0.67, "density_g_per_cm3": 9.59, "volume_Å3_per_atom": 15.06, "magnetic_order": "none", "dimensions_of_bonding": 3, "is_polar": false, "nearest_neighbours_Å": {"Pd–Al": 2.57, "Pd–Ag": 2.87}, "neighbours": {"Pd": "4 Al at 2.57 Å, 4 Ag at 2.87 Å and 5 Pd (4 at 2.92 and 1 at 3.06 Å)", "Ag": "8 Pd at 2.87 Å and 4 Ag at 2.92 Å [cuboctahedron]", "Al": "8 Pd at 2.57 Å and 4 Al at 2.92 Å [distorted cuboctahedron]"}, "shortest_distances_of_other_pairs_Å": {"Ag–Al": 3.53}, "lowest_mixture_of_other_formulas": [{"formula": "Pd2Ag2Al", "space_group": "I4/mmm", "share_of_atoms": 0.625, "formation_energy_eV_per_atom": -0.498, "structure_is_from": "Alexandria"}, {"formula": "Pd2Al", "space_group": "Pnma", "share_of_atoms": 0.375, "formation_energy_eV_per_atom": -0.828, "structure_is_from": "the Materials Project"}], "energy_above_that_mixture_meV_per_atom": 2}, "structure": {"cell": {"a": 2.922, "c": 7.051}, "sites": [["Pd", "2g", 0, 0, 0.2832], ["Ag", "1c", 0.5, 0.5, 0], ["Al", "1d", 0.5, 0.5, 0.5]], "relaxed_in": "r²SCAN", "before_relaxation": {"source": "a calculated one, made by putting other elements into a structure from the Materials Project or the Crystallography Open Database and relaxing it with the learned potential PET-OMat", "space_group": "P4/mmm", "cell": {"a": 2.956, "c": 7.102}, "sites": [["Pd", "2g", 0, 0, 0.2845], ["Ag", "1c", 0.5, 0.5, 0], ["Al", "1d", 0.5, 0.5, 0.5]]}}, "notes_on_the_results": {"notes": ["Learned potentials relaxed some other structures of this formula and put them higher, and DFT didn't calculate them. The nearest is in space group Fm-3m, and is estimated to lie about 115 meV per atom higher.", "The relaxed crystal is itself among the listed phases, one from Alexandria.", "No lower state came from starting with parallel spins."]}, "run_times": {"relaxation_and_ground_state": ["The learned potential PET-MAD, first guess at the structure, which DFT may not use (4 atoms): 13 s on 4 vCPUs (AMD EPYC).", "r²SCAN single point, 4 runs (4 atoms): from 4 s (144 k-points, spin-polarised) to 10 s (576 k-points, spin-polarised, light settings) on 4 vCPUs, summing to 22 s.", "r²SCAN relaxation (4 atoms, 600 k-points, 7 steps): 17 s on 4 vCPUs (Intel Xeon Platinum 8375C).", "r²SCAN relaxation (4 atoms, 3,468 k-points, 5 steps): 27 s on 16 vCPUs (Intel Xeon).", "r²SCAN single point with band energies (4 atoms, 726 k-points, bands at 325 k-points): 8 s on 16 vCPUs (AMD EPYC).", "Together these used 13 vCPU-minutes."]}}